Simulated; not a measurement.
{"formula": "Tl2Pm2US6", "space_group": "C2/m", "property": "magnetic ground state among collinear orders", "method": {"name": "r²SCAN+rVV10", "program": "Our DFT code, and our DFT code for spin–orbit coupling", "known_error": "On compounds of Ce, Yb and the actinides in our tests, it told rightly whether a magnet has a net moment or is an antiferromagnet in 29 of 41, and gave moments to 30 of 43 that have no magnetic order. Its competing phases and elements may have used any of our builds. Put on one zero, their energies agreed within 0.13 meV per atom in nine of ten, but about one magnetic run in fifty ended in another state."}, "notes": ["The moments are spins alone, and a site's is that within a sphere whose radius is about 0.4 of its atom's shortest bond.", "The values with spin–orbit coupling rest on a further run, with no atom moved and the spins started along c. All the others leave it out. A small change in an actinide's spin doesn't show that the coupling matters little.", "Pm is calculated as trivalent, with its 4f electrons held in the core, so their moment and levels are left out. Its PAW file is pslibrary's, regenerated with an added f projector that was set by agreement with VASP.", "A partly filled 5f shell has several states in r²SCAN, and a calculation can end in one that is up to 0.1 eV per atom above the lowest, with another gap and another ranking of the magnetic orders.", "The moments on uranium are the spins alone, without the orbital moment, which opposes the spin and is usually as large or larger. The real moments on uranium, and their order, may be quite different, or they may vanish.", "r²SCAN puts the filled 5f levels of uranium too high and the empty ones too low, so the real gap may be much wider than r²SCAN's.", "With spin–orbit coupling a gap in r²SCAN+rVV10 is usually too narrow, so it needn't be nearer the real one than the gap without."], "caution": "Some of these results are doubtful; see the notes after them.", "values": {"magnetic_order_without_4f_moments": "antiferromagnetic", "kind_of_order_is_decided_in_this_method": false, "net_moment_without_4f_moments_μB_per_formula_unit": 0.0, "site_moments_without_4f_moments_μB": {"U": [1.9, -1.9]}, "with_spin_orbit": {"sizes_of_spin_moments_without_4f_moments_μB": {"U": 1.77}}, "without_it_on_the_same_k_points": {"sizes_of_spin_moments_without_4f_moments_μB": {"U": 1.9}}, "list_of_orders_from_another_structure_or_filling": [{"order": "spins opposed in 2/3 of the U–U pairs at 7.06 Å and all at 7.80 Å", "energy_meV_per_magnetic_atom": -57}, {"order": "the ground state's order (spins opposed in 2/3 of the U–U pairs at 7.06 Å and none at 7.80 Å)", "energy_meV_per_magnetic_atom": -57}, {"order": "spins opposed in none of the U–U pairs at 7.06 Å and all at 7.80 Å", "energy_meV_per_magnetic_atom": 0.0}, {"order": "parallel spins", "energy_meV_per_magnetic_atom": 0}]}, "structure": {"cell": {"a": 7.074, "b": 12.269, "c": 7.778, "beta": 108.03}, "sites": [["Tl", "4g", 0, 0.1691, 0], ["Pm", "4h", 0, 0.3334, 0.5], ["U", "2c", 0, 0, 0.5], ["S", "4i", 0.251, 0, 0.2986], ["S", "8j", 0.228, 0.1625, 0.7001]], "relaxed_in": "r²SCAN+rVV10", "starting_structure": "a calculated one from the Alexandria database"}, "ground_state": {"method": "r²SCAN+rVV10", "program": "Our DFT code, and our DFT code for spin–orbit coupling", "energy_above_hull_meV_per_atom": 57}, "notes_on_the_results": {"notes": ["By their coarse meshes of k-points, the list's energies can be several meV off.", "The magnetic order is undecided, since the lowest states are too close to rank with confidence. One of them has a net moment of 2.0 μB per formula unit, and the values are for another. Spins are opposed in 2/3 of the U–U pairs at 7.08 Å and in none at 7.78 Å. The spins form alternating (110) layers, 5.9 Å apart. With its spins parallel, the net moment is 2.00 μB per formula unit, which counts the spin outside the spheres too.", "This is the lowest state found from seven collinear starts. The list's distances and energies, per U, are from rougher runs with fewer k-points, on the structure to which parallel spins first relaxed. With the two compared states relaxed and with the full k-points, this state lies 0.9 meV per U below parallel spins. The gap depends on the order: in r²SCAN+rVV10 and on the same k-points, another state, with a net moment of 2.0 μB per formula unit, has a gap that is 0.13 eV narrower. The list leaves out further states, from 0.0 up.", "Parallel spins gain 62 meV per U by a distortion that changes the crystal's symmetry, to which an opposed order led, and the comparison allows for that. Much of that gain may come from another filling of the f orbitals, and not from the atoms' moves.", "In its magnetic order, a distortion strains the crystal by up to 0.3%, which is averaged out in the structure that is given.", "The list is from before parallel spins gained 62 meV per U, so its differences hold much of that gain, and aren't couplings of the spins.", "The earlier builds can't add it with PAW files that hold 4f electrons in the core. The runs started from the ground state's moments, but not from its filling of the f orbitals, and may have ended in another. The two runs' gaps are 0.80 eV with the coupling and 0.91 eV without it, and the gap that is given adds that change to the ground state's own. The run with the coupling was started afresh, and also from the state without it. The starts ended within 0.1 meV per atom of each other, and the first is given. The spins' common axis was held where it started, and another may be lower in energy."]}}